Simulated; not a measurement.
{"formula": "CsFe(CO3)2", "space_group": "R-3", "property": "altermagnetism and spin splitting", "method": {"name": "r²SCAN+U (U = 2.5 eV on Fe)", "program": "dft", "known_error": "Its classing of a given order agreed with a second analysis for all 137 antiferromagnets in our tests, so it is as sure as the calculated order and structure."}, "notes": ["These values belong to the calculated collinear order, which may well not be the real one, and another order would have others.", "The remaining notes are on the crystal's structure and ground state.", "In our tests on oxides, the gap in r²SCAN with a U missed measured ones by 0.5 eV on average, and was about as often too wide as too narrow.", "r²SCAN+U can choose the wrong magnetic order, or give one to a crystal that really has none."], "caution": "The crystal's structure or ground state is in some doubt; see the notes after the results.", "values": {"is_altermagnet": false, "largest_spin_moment_within_a_sphere_μB": 4.06}, "structure": {"cell": {"a": 4.876, "c": 20.531}, "sites": [["Cs", "3a", 0, 0, 0], ["Fe", "3b", 0, 0, 0.5], ["C", "6c", 0, 0, 0.2212], ["O", "18f", 0.0453, 0.4386, 0.8898]], "relaxed_in": "r²SCAN+U (U = 2.5 eV on Fe)", "starting_structure": "a guess, made by putting other elements into another crystal's structure, and relaxing or resizing it with learned potentials"}, "ground_state": {"method": "r²SCAN+U", "program": "dft", "energy_above_hull_meV_per_atom": 0, "magnetic_order": "antiferromagnetic"}, "notes_on_the_results": {"notes": ["In the calculated order, spins are opposed in 2/3 of the Fe–Fe pairs at 4.88 Å. The real crystal's pattern can be another.", "It isn't an altermagnet, since a translation takes one spin's atoms to the other's, which makes the two spins' bands the same at every k-point. None of the orders that were searched is one.", "The remaining notes are on the crystal's structure and ground state.", "A non-collinear magnetic order, of which none was calculated, is likely to be lower."]}}